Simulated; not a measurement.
{"step": "AlH2(Me-amd)* → AlH2* + Me-amd*", "abbreviations": {"Me-amd": "N,N'-dimethylacetamidinate, C4H9N2"}, "face": "RhAl(110)", "about": "Part of a network of reactions for the thermal atomic layer deposition of RhAl on itself. The slab was cut from the crystal at rev-vdW-DF2's lattice (a = 2.990 Å), and is 6.4 Å thick, with its lowest 50% of atoms held and Al and Rh outermost. In rev-vdW-DF2 it had the lowest surface energy of 8 endings of 5 low-index faces that aren't polar, each in its smallest cell, at chemical potentials midway between those of the film's equilibria with its two neighbouring solids. In rev-vdW-DF2's tests of this slab with Cl, CO and an adatom, a finer k-mesh than the energies' moved an energy of adsorption by up to 0.04 eV (2.3%), a wider cell (where the site was the same) by 0.009 eV (0.5%), and more held layers by 0.06 eV (3.7%), where the percentages are of those energies' mean size.", "method": "Plane-wave PAW DFT in our DFT code. rev-vdW-DF2 made the structures and vibrations, from starts that learned potentials proposed, and r²SCAN+rVV10, optB88-vdW and RPBE are single points on those structures. optB88-vdW is close kin to rev-vdW-DF2, so their agreement shows little, and RPBE has no dispersion, so it binds large fragments too weakly. A star marks what is adsorbed. Each fragment is alone in its cell on a clean face, where a film that grows is crowded and rough. Energies are electronic, with no zero-point energy unless they say so. The slab is Al32Rh32, with its lowest 32 atoms held, in a cell of 1.01 nm² by 25 Å, with a dipole correction. Its k-mesh is 2×2 shifted for structures and 3×3 for energies, which are extrapolated from a Gaussian smearing of 0.2 eV. Each energy had a search for lower electronic states. rev-vdW-DF2's also tested for a magnet, and the other methods have spin only where it found one. Wavenumbers are with the slab held still, so by the reduced mass the stretch of a bond to one of its atoms is too low, by up to about half where that atom is much the lighter. Reactants and products are each at their lowest found, and apart, from runs that aren't among those timed here. Free molecules and solids were relaxed in rev-vdW-DF2 too, in cells and meshes of their own, and each method has one cutoff for them and the slab. Atoms count as bonded within 1.22 times the sum of their covalent radii plus 0.1 Å, and hollows of different stacking aren't told apart.", "search": "The learned potential PET-MAD began 64 scans, and refined the lowest. Another learned potential climbed from 32 copies of the lowest tops. DFT tried 4 of the lowest paths, and a lower one may exist. Moves between sites and conformers are taken to be faster than the step. One calculator jumped between all these structures, which is the likely cause of any warning on its trajectory's energy.", "known_errors": ["Against 15 barriers of small molecules on Ru, Rh, Ir and NiAl, derived from measurements (three are those of functionals that match molecular beams, one of them RPBE), the mean absolute error was 0.41 eV (46% of the mean size) in rev-vdW-DF2, 0.50 (55%) in r²SCAN+rVV10, 0.35 (39%) in optB88-vdW and 0.16 (18%) in RPBE. On average rev-vdW-DF2 put the 7 from the gas 0.56 eV (77%) too low, the 5 splittings on the surface 0.29 eV (31%) too low and the 3 recombinations 0.28 eV (22%) too high. In rev-vdW-DF2, 29 differences between them of over 0.2 eV (0.87 on average) were 58% off, and 86% had the right sign. So rev-vdW-DF2 missed our pass mark (0.2 eV and 25%, with differences under 50% off and 85% right in sign). RPBE met it. Trends between faces are barely tested. No measured case had a halogen, a precursor or a large ligand, or was on Mo or a silicide.", "In all 26 whole reactions that were checked against tabulated enthalpies (of metal halides, carbonyls and RuO₄), all four methods put the way from the gaseous precursor to the film too far uphill, by a mean 1.6 to 1.9 eV a molecule (47% to 57% of the mean size). Their spread doesn't show this error, and how it's shared among the steps is unknown.", "A random 162 steps were searched again on PET-MAD alone, about three times as hard and from another seed. In rev-vdW-DF2 its top was over 0.1 eV lower (about 14% of a typical barrier) in 24, and that much higher in 11. Only 10 of the lower ones were converged saddles that lead to the products, and those were at most 0.5 eV lower.", "As a test of the program alone, VASP made r²SCAN+rVV10 single points on the same structures for 1099 steps of smaller fragments without spin. Its barriers differed from our DFT code's by a mean 0.004 eV (0.6% of their mean size), and by at most 0.03."], "outcome": "On the lowest proposed path DFT couldn't converge this step's saddle, so the barrier is only an estimate, which may be too high or too low. The top is no stationary point: DFT relaxed it with its reacting coordinates held where PET-MAD's path was highest, and with springs on any other bond within the adsorbate that was about to part. Its distances from the slab were held too, as a first relaxation slid away from that point or was otherwise unsound. ", "reaction_energy_eV": {"rev-vdW-DF2": 0.98, "r²SCAN+rVV10": 1.09, "optB88-vdW": 0.94, "RPBE": 1.53, "range": "0.59 eV, 52% of their mean size (0.15 eV without RPBE)", "signs": "agree"}, "in_rev-vdW-DF2": {"apart": {"AlH2(Me-amd)*": "Al to 2 Al and 2 Rh; H to 1 Rh (×2)", "AlH2*": "Al to 2 Al and 2 Rh; H to 1 Rh", "Me-amd*": "N to 1 Al; N to 1 Rh"}, "at_the_top": {"bonds_to_the_slab_Å": {"Al1–Rh(s)": [2.38, 2.38], "Al1–Al(s)": [2.77, 3.08], "H17–Rh(s)": [1.68], "H18–Rh(s)": [1.67]}, "own_bonds_Å": {"C2–N6": 1.46, "N6–C7": 1.3, "C7–C8": 1.51, "Al1–N12": 2.11, "C7–N12": 1.38, "N12–C13": 1.45, "Al1–H17": 1.89, "Al1–H18": 1.89}, "bader_charge_e": 0.58, "bader_charges_e": {"Al1": 2.0, "C2": 0.34, "N6": -1.14, "C7": 1.02, "C8": 0.01, "N12": -1.35, "C13": 0.33}, "work_function_eV": {"clean": 5.05, "with_it": 4.14}, "d_band_centre_of_the_bonded_atoms_when_clean_eV": -1.61, "largest_move_of_a_slab_atom_Å": 0.22, "structure_Å": "Al1 0.00 0.00 1.82; C2 -0.71 -2.58 5.21; H3 -1.75 -2.29 5.41; H4 -0.71 -3.64 4.89; H5 -0.16 -2.52 6.16; N6 -0.15 -1.68 4.21; C7 1.08 -1.82 3.84; C8 2.00 -2.88 4.41; H9 1.49 -3.86 4.40; H10 2.26 -2.66 5.46; H11 2.93 -2.97 3.84; N12 1.55 -1.00 2.84; C13 2.93 -0.56 2.91; H14 3.34 -0.62 3.93; H15 3.00 0.50 2.60; H16 3.61 -1.13 2.23; H17 0.85 1.68 1.69; H18 -1.25 -1.39 1.54; Al(s) 1.68 -1.10 -0.09; Al(s) -1.95 1.47 -0.06; Rh(s) 0.71 1.41 0.04; Rh(s) -1.00 -1.04 -0.08"}}, "notes": ["Past the top further bonds part, to give Al* + Me-amd* + 2 H*, so the path doesn't end at the equation's products, and any backward rate follows only from detailed balance.", "No barrier was sought between the gas and its adsorbed state."], "run_times": ["a search for a fragment's poses with the learned potential PET-MAD (82 atoms): 618 s on 16 vCPUs (AMD EPYC).", "a search for a step's saddles with the learned potential PET-MAD (82 atoms): 3,550 s on 16 vCPUs (Intel Xeon).", "rev-vdW-DF2 search for a saddle and its ends in our DFT code, with the learned potential PET-MAD choosing the steps (82 atoms): 3,960 s on 16 vCPUs (AMD EPYC).", "rev-vdW-DF2 relaxation of a slab in our DFT code (64 atoms): 21 s on 16 vCPUs (AMD EPYC).", "rev-vdW-DF2 single point on a slab in our DFT code, with a search for lower electronic states, 3 runs (64 to 82 atoms): 12 to 182 s each on 16 vCPUs (AMD EPYC).", "r²SCAN+rVV10 single point on a slab in our DFT code, with a search for lower electronic states, 2 runs (64 to 82 atoms): 72 to 102 s each on 16 vCPUs (AMD EPYC).", "optB88-vdW single point on a slab in our DFT code, with a search for lower electronic states, 2 runs (64 to 82 atoms): 21 to 38 s each on 16 vCPUs (AMD EPYC).", "RPBE single point on a slab in our DFT code, with a search for lower electronic states, 2 runs (64 to 82 atoms): 18 to 45 s each on 16 vCPUs (AMD EPYC, Intel Xeon).", "searches for saddles and their ends with a learned potential, and not DFT (82 atoms): 19 s on one shared H100.", "rev-vdW-DF2 relaxation of a held top in our DFT code, with the learned potential PET-MAD choosing the steps (82 atoms): 97 s on 16 vCPUs (AMD EPYC).", "rev-vdW-DF2 force constants of an adsorbate by finite differences in our DFT code, 3 runs (82 atoms): 356 to 557 s each on 16 vCPUs (AMD EPYC, Intel Xeon)."]}